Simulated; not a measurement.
{"formula": "Cs2Pd(SO4)2", "space_group": "P-1", "property": "refractive index and optical absorption", "method": {"name": "r²SCAN by independent particles, moved to HSE06's gap, without excitons, local fields, phonons or spin–orbit coupling", "program": "dft", "known_error": "In our tests on 54 crystals with direct gaps over 1.2 eV, it missed the refractive index measured below the gap by 3% on average, while Abbe numbers were about a quarter too high, and absorption near the edge was often only half the measured."}, "notes": ["If this gap lies between the filled and the empty d levels of Pd, excitations within that shell can absorb light far below it.", "The onsets share the error of HSE06's gap. We have no test on such crystals, and in our tests on nine compounds of Pd, Pt or Ir without moments, none an oxide, fluoride or chloride, HSE06 missed the measured gap by 0.3 eV on average, either way.", "Coordinates of k are in the reciprocal axes of the conventional cell.", "The remaining notes are on the crystal's structure and ground state.", "In our tests on compounds of Rh, Ir, Pd, Pt or Au with oxygen or a halogen, the gap in r²SCAN was typically 30 to 50% narrower than HSE06's, which may itself be too wide."], "caution": "Some of these results are doubtful; see the notes after them.", "structure": {"cell": {"a": 4.911, "b": 7.858, "c": 7.591, "alpha": 74.18, "beta": 77.26, "gamma": 66.36}, "sites": [["Cs", "2i", 0.386, 0.3235, 0.2908], ["Pd", "1a", 0, 0, 0], ["S", "2i", 0.4155, 0.2274, 0.8034], ["O", "2i", 0.2154, 0.1783, 0.9767], ["O", "2i", 0.2662, 0.4216, 0.7069], ["O", "2i", 0.3202, 0.7687, 0.1261], ["O", "2i", 0.5097, 0.089, 0.6878]], "relaxed_in": "r²SCAN", "starting_structure": "a guess, made by putting other elements into another crystal's structure, and relaxing or resizing it with learned potentials"}, "values": {"refractive_index_at_long_wavelengths": 1.62, "electronic_permittivity": 2.64, "refractive_index_at_589_nm": 1.65, "refractive_index_at_589_nm_by_polarisation": {"at 26° from c": 1.56, "at 26° from b": 1.68, "at 25° from a": 1.72}, "birefringence_at_long_wavelengths": 0.13, "birefringence_at_589_nm": 0.16, "abbe_number": 29, "onset_of_direct_absorption_at_1_per_μm_eV": 3.89, "onset_above_band_gap_eV": 0.07, "onset_of_direct_absorption_at_10_per_μm_eV": 4.0, "direct_absorption_at_589_nm_per_μm": 0, "efficiency_of_an_ideal_solar_cell_0.5_μm_thick_by_direct_absorption_percent": 0.1}, "ground_state": {"method": "r²SCAN", "program": "dft", "energy_above_hull_meV_per_atom": 0, "magnetic_order": "none"}, "notes_on_the_results": {"notes": ["Every transition is moved up by 1.61 eV, which makes the least direct gap 3.82 eV, as in HSE06. That is also its band gap.", "The transition across r²SCAN's least direct gap, at the zone-boundary point k = (0.5, 0, 0), is forbidden or nearly so: its Kane energy 2|p|²/m is under 0.01 eV. No transition at that point up to 3.0 eV higher has a mean Kane energy of 1 eV.", "Some polarisation reaches 1 per μm at 3.85 eV, but from 6.30 to 6.68 eV none does, and only at 7.03 eV do they all. The first polarisation lies at 5° from a and the last at 28° from c, 82° apart. In between, the strongest absorption falls back to 0.00 per μm, at 6.47 eV.", "Up to 11 eV, the mean ε₂, smoothed by 0.1 eV, has peaks of 0.78 at 4.1 eV, 2.3 at 5.1 eV, 1.5 at 6.8 eV and 0.84 at 7.7 eV.", "A weaker band lies below the main absorption, and the onset at 1 per μm may be either's.", "The remaining notes are on the crystal's structure and ground state.", "The crystal's relaxation moved far from the starting structure."]}, "run_times": {"this_property": ["HSE06 single point with band energies (13 atoms, 45 k-points, bands at 9 k-points): 28 s on 16 vCPUs (Intel Xeon).", "r²SCAN single point with independent-particle optics (13 atoms, 72 k-points, 36-point k-mesh for the optics, 103 bands, k·p interpolation between the k-points): 45 s on 4 vCPUs (AMD EPYC).", "r²SCAN single point with independent-particle optics (13 atoms, 72 k-points, 1 k-point for the optics, 27 empty bands): 19 s on 4 vCPUs (AMD EPYC).", "Together these used 12 vCPU-minutes."]}}